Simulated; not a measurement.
{"property": "binding energies and charge levels of a defect pair", "host": "bulk 2H-MoS₂", "formula": "MoS2", "space_group": "P6_3/mmc", "defect": "Cl on a site of S next to a vacancy of S", "symbol": "Cl_S–v_S", "method": "The defects' values and the gaps are calculated by DFT, and not measured. The main ones are the hybrid HSE06's, with r²SCAN's beside them where those were obtained. The program is the DFT code (and for some runs version 0.2.0), a plane-wave PAW code, at 420 eV, with one mean-value k-point in each supercell. In every functional the cell is held at the measured lattice, and the host's sites and the distances between them are r²SCAN's. At each charge r²SCAN relaxed many starts in the small cell (sites, bonds made or broken, spins and random moves), and the best of those in the main cell. HSE06 then relaxed the best few at the charges that might be stable, with further starts where a carrier might settle on one atom. Charged cells have Kumagai and Oba's correction (Phys. Rev. B 89, 195205), by our own code, with the static permittivity. Band edges are the perfect crystal's in the same functional, a hybrid's from a coarse mesh plus r²SCAN's change to a fine one, and they aren't shifted to the measured gap. As a check of the size, r²SCAN's lowest structures were relaxed again in the large cell. There is no spin–orbit coupling, dispersion term or vibrational energy. Each run's spin is collinear and fixed. Open shells with no net spin were tried only on dangling bonds in a covalent crystal, or where some moments had turned over by themselves. Holes on separate anions were mostly tried only with parallel spins, so their net spin is undecided.", "known_error": "Against 60 measured levels of pairs, most of them in Si and none a deep one in an oxide, this method's HSE06 missed by 0.09 eV on average and by at most 0.42, so close levels or spins may be in the wrong order, and 14 of the 60 came out metastable or at or beyond a band's edge. Against 18 measured binding energies HSE06 missed by 0.21 eV on average and by at most 0.74, nearly always binding too strongly. Other functionals' values weren't checked against measurements. Levels in wide-gap oxides and nitrides are probably less sure, since they move with the share of exact exchange. The large cell moved about 95% of r²SCAN's levels and bindings by 0.09 eV or less, though it tends to move a layered host's further. Searching 61 defects again, with three times the random moves, found a lower state in HSE06 for 5 of them, by 0.2 to 0.5 eV, and at 7 of 183 stable charges.", "definitions": "The two parts are nearest neighbours of their kinds of site, and an interstitial lies beside its partner or on an atom beside it. A binding energy is the separate parts' energy less the pair's, so it's positive where they attract. At a fixed charge the parts share it in the cheapest way that their counted states allow, which may leave a hole (h⁺) or an electron (e⁻) to the crystal. At a given Fermi level each has its own stable charge, and electrons come and go at that level. A neutral defect is the lowest of its neutral state and its charged ones with their carriers given to the crystal, at the band's edge or self-trapped. Each charge has the lowest sites, shape and spin that were found for it, so a level may join states on unlike sites. Levels are thermodynamic. Stable charges, structures and unlabelled values are HSE06's. A level at or just beyond an edge is of a localised state, and may lie inside the real gap, above all where HSE06's is too narrow. Another functional's values are for the same charges, from its own valence band, and may lie outside its own gap. They're left out where no such state was obtained in it, or its lowest isn't counted. A state isn't counted if a carrier has over 30% of its weight spread on the far half of the atoms, so shallow, hydrogen-like levels are missing, and such a donor or acceptor shows as charged across the gap. Nor is one in which the host breaks down at an extreme charge, by joining its anions with more holes than the parts bring or by further atoms leaving their sites, though most that have a milder charge's shape do count, as do most pairs with v_O at +2. Such states weren't searched in full. A state's energy is its cell's less the perfect cell's, with its electrons exchanged at the valence band's top and no reservoir for its atoms. Its nearest atoms are in Å from its middle. An atom's moment is the spin in its share of the cell, which can be a neighbour's dangling bond's. A small v is a vacancy.", "notes_with_values_in_HSE06_unless_they_name_another_method": ["Some of these results are doubtful; see the notes after them."], "band_gap_eV": {"HSE06": 1.44, "r2SCAN": 1.0}, "binding_energies": {"at_fixed_charge": [{"reaction": "Cl_S(+1) + v_S(0) → Cl_S–v_S(+1)", "binding_eV": {"HSE06": 0.0, "r2SCAN": 0.02, "r2SCAN_in_the_large_cell": 0.02}}, {"reaction": "Cl_S(+1) + v_S(-1) → Cl_S–v_S(0)", "binding_eV": {"HSE06": 0.56, "r2SCAN": 0.53, "r2SCAN_in_the_large_cell": 0.48}}, {"reaction": "Cl_S(0) + v_S(-1) → Cl_S–v_S(-1)", "binding_eV": {"HSE06": 0.56, "r2SCAN": 0.49, "r2SCAN_in_the_large_cell": 0.51}}], "by_fermi_level_in_HSE06": [{"fermi_level": "the valence band's top", "reaction": "Cl_S(+1) + v_S(0) → Cl_S–v_S(+1)", "binding_eV": {"HSE06": 0.0}}, {"fermi_level": "mid-gap", "reaction": "Cl_S(+1) + v_S(0) + e⁻ → Cl_S–v_S(0)", "binding_eV": {"HSE06": 0.5}}, {"fermi_level": "the conduction band's bottom", "reaction": "Cl_S(0) + v_S(-2) → Cl_S–v_S(-1) + e⁻", "binding_eV": {"HSE06": 0.54}}], "between_neutral_defects_in_HSE06": {"binding_eV": {"HSE06": 0.67}, "with_their_carriers_in_the_crystal": []}, "further_apart_in_r2SCAN": {"charge": 1, "about": "Some pairings beyond nearest neighbours, on the nearest pair's kinds of site, each relaxed once at its spin, with no search. A negative energy means that it's bound more strongly.", "pairings": [{"sites_apart_Å": 4.44, "energy_above_the_nearest_pair_eV": {"r2SCAN": 0.05}}, {"sites_apart_Å": 4.77, "energy_above_the_nearest_pair_eV": {"r2SCAN": 0.02}}]}}, "stable_charges_in_HSE06": [1, 0, -1], "charge_transition_levels": [{"transition": "(+1/0)", "above_valence_band_eV": {"HSE06": 0.22, "r2SCAN": 0.12, "r2SCAN_in_the_large_cell": 0.14}, "below_conduction_band_in_HSE06_eV": 1.21}, {"transition": "(0/-1)", "above_valence_band_eV": {"HSE06": 0.89, "r2SCAN": 0.73, "r2SCAN_in_the_large_cell": 0.69}, "below_conduction_band_in_HSE06_eV": 0.55}], "parts_alone": {"Cl_S": {"stable_charges_in_HSE06": [1, 0], "charge_transition_levels": [{"transition": "(+1/0)", "above_valence_band_eV": {"HSE06": 0.89, "r2SCAN": 0.69, "r2SCAN_in_the_large_cell": 0.71}, "below_conduction_band_in_HSE06_eV": 0.55}]}, "v_S": {"stable_charges_in_HSE06": [0, -1, -2], "charge_transition_levels": [{"transition": "(0/-1)", "above_valence_band_eV": {"HSE06": 0.78, "r2SCAN": 0.63, "r2SCAN_in_the_large_cell": 0.61}, "below_conduction_band_in_HSE06_eV": 0.66}, {"transition": "(-1/-2)", "above_valence_band_eV": {"HSE06": 1.41, "r2SCAN": 1.2, "r2SCAN_in_the_large_cell": 1.13}, "below_conduction_band_in_HSE06_eV": 0.02}]}}, "states": [{"method": "HSE06", "charge": 1, "stable_for_fermi_levels_eV": [0.0, 0.22], "net_spin_μB": 0, "structure": "One Cl lies on a 3-fold site of S, with 3 Mo at 2.45 Å and 1 S at 3.11 Å. A 3-fold site of S is empty, 3.50 Å from the Cl.", "energy_eV": {"HSE06": 728.356}, "of_which_Kumagai_Oba_correction_eV": 0.042, "nearest_atoms": ["Cl 0.00 -0.91 -1.49", "Mo 1.54 1.80 3.09", "Mo 0.00 -0.86 3.09", "Mo -1.54 1.80 3.09", "Mo 0.00 0.94 -3.10", "Mo 1.60 -1.84 -3.09", "Mo -1.60 -1.84 -3.09", "S 1.54 3.59 1.52", "S 1.55 -1.76 1.53", "S -1.54 3.59 1.52", "S -1.55 -1.76 1.53", "S 3.09 0.91 1.52", "S -3.10 0.91 1.53", "S 0.00 -0.92 -4.60", "S 0.00 0.92 4.63", "S -1.59 1.84 -1.57", "S 1.59 1.84 -1.57", "S 3.18 -0.92 -1.57", "S -3.18 -0.92 -1.57", "S -1.59 -3.67 -1.57", "S 1.59 -3.68 -1.57"]}, {"method": "HSE06", "charge": 0, "stable_for_fermi_levels_eV": [0.22, 0.89], "net_spin_μB": 1, "structure": "One Cl lies on a 3-fold site of S, with 3 Mo at 2.40 Å. A 3-fold site of S is empty, 3.21 Å from the Cl. Its largest moments, in μB, are 0.67 on Mo, 0.67 on Mo and -0.35 on Mo. With opposed moments it may be a broken-symmetry stand-in, in which case the true spin state and the gaps to other spins may differ.", "energy_eV": {"HSE06": 728.58}, "of_which_Kumagai_Oba_correction_eV": 0, "nearest_atoms": ["Cl -0.01 0.00 -1.60", "Mo 1.53 0.89 0.01", "Mo 0.05 -1.82 -0.03", "Mo -1.55 0.96 -0.03", "S 3.08 0.01 1.57", "S 1.54 2.67 1.58", "S -1.51 -2.67 1.55", "S -3.08 0.03 1.56", "S 1.56 -2.68 1.58", "S -1.55 2.69 1.58", "S -1.59 -2.75 -1.50", "S -3.18 0.01 -1.50", "S 1.60 2.73 -1.49", "S 3.17 0.02 -1.49", "S -1.60 2.78 -1.52", "S 1.61 -2.77 -1.52"], "next_state_found": {"method": "HSE06", "higher_by_eV": {"HSE06": 0.51}, "net_spin_μB": 3, "structure": "One Cl lies on a 3-fold site of S, with 3 Mo at 2.41 Å. A 3-fold site of S is empty, 3.14 Å from the Cl. Its largest moments, in μB, are 0.91 on Mo, 0.91 on Mo and 0.90 on Mo."}}, {"method": "HSE06", "charge": -1, "stable_for_fermi_levels_eV": [0.89, 1.44], "net_spin_μB": 2, "structure": "One Cl lies on a 3-fold site of S, with 3 Mo at 2.41 Å. A 3-fold site of S is empty, 3.21 Å from the Cl. Its largest moments, in μB, are 0.71 on Mo, 0.70 on Mo and 0.70 on Mo.", "energy_eV": {"HSE06": 729.466}, "of_which_Kumagai_Oba_correction_eV": 0.246, "nearest_atoms": ["Cl 0.00 0.00 -1.60", "Mo 0.00 -1.82 -0.03", "Mo -1.58 0.91 -0.03", "Mo 1.58 0.91 -0.03", "S 1.53 -2.67 1.57", "S -1.54 -2.67 1.57", "S 3.09 0.01 1.57", "S 1.55 2.67 1.57", "S -1.55 2.67 1.57", "S -3.09 0.01 1.57", "S -1.59 2.77 -1.50", "S 1.59 2.77 -1.50", "S -1.60 -2.76 -1.51", "S -3.20 -0.01 -1.50", "S 3.19 -0.01 -1.50", "S 1.60 -2.76 -1.50"], "next_state_found": {"method": "HSE06", "higher_by_eV": {"HSE06": 0.12}, "net_spin_μB": 2, "structure": "One Cl lies on a 3-fold site of S, with 3 Mo at 2.45 to 2.48 Å and 3 S at 3.10 to 3.13 Å. A 3-fold site of S is empty, 3.10 Å from the Cl. Its largest moments, in μB, are 0.75 on Mo, 0.72 on Mo, 0.64 on Mo and -0.14 on Mo."}}, {"method": "HSE06", "charge": -2, "stable_for_fermi_levels_eV": null, "net_spin_μB": 1, "structure": "One Cl lies on a 3-fold site of S, with 3 Mo at 2.48 to 2.75 Å and 2 S at 3.04 to 3.11 Å. A 3-fold site of S is empty, 3.13 Å from the Cl. Its largest moments, in μB, are -0.73 on Mo, 0.69 on Mo, 0.66 on Mo, 0.63 on Mo and -0.15 on Mo. With opposed moments it may be a broken-symmetry stand-in, in which case the true spin state and the gaps to other spins may differ.", "energy_eV": {"HSE06": 731.278}, "of_which_Kumagai_Oba_correction_eV": 0.761}, {"method": "HSE06", "charge": -3, "stable_for_fermi_levels_eV": null, "net_spin_μB": 0, "structure": "One Cl lies 0.50 Å from a 3-fold site of S, with 3 Mo at 2.47 to 3.09 Å and 3 S at 2.93 to 3.18 Å. A 3-fold site of S is empty, 3.16 Å from the Cl.", "energy_eV": {"HSE06": 733.297}, "of_which_Kumagai_Oba_correction_eV": 1.193}], "search": {"charges_tried": [-3, -2, -1, 0, 1, 2, 3], "r2SCAN_relaxations_in_the_small_cell": 315, "r2SCAN_relaxations_in_the_main_cell": 32, "HSE06_relaxations": 14}, "host_crystal": {"lattice": "measured (Physical Review B 65, 0921051, 2002), with the atoms relaxed in r²SCAN", "primitive_cell_Å": ["3.1690 0.0000 0.0000", "-1.5845 2.7444 0.0000", "0.0000 0.0000 12.3240"], "atoms_Å": ["Mo 0.0000 1.8296 3.0810", "Mo 1.5845 0.9148 9.2430", "S 0.0000 1.8296 7.6898", "S 1.5845 0.9148 4.6342", "S 1.5845 0.9148 1.5278", "S 0.0000 1.8296 10.7962"], "static_permittivity_in_r2SCAN_xx_yy_zz": [14.9, 14.9, 6.0], "supercells": {"small": {"atoms": 72, "nearest_image_Å": 11}, "main": {"atoms": 120, "nearest_image_Å": 12.7, "matrix": [[4, 0, 0], [0, -1, -1], [3, 5, 0]], "k_point": [0.23, 0.27, 0.25]}, "large": {"atoms": 240, "nearest_image_Å": 17.6}}}, "notes_on_the_results": {"notes_with_values_in_HSE06_unless_they_name_another_method": ["Cl_S–v_S(+1) has its parts in two layers, facing each other across the gap between them."]}, "run_times": ["search of many r²SCAN relaxations, four at a time, in the small cell, 12 runs (71 to 72 atoms): 829 to 2,703 s each on 16 vCPUs (AMD EPYC).", "r²SCAN relaxation, in the main cell, 39 runs: 48 to 334 s each on 8 vCPUs (AMD EPYC).", "HSE06 band edges, in the primitive cell (6 atoms): 14 s on 32 vCPUs (AMD EPYC).", "r²SCAN band edges, in the primitive cell, 2 runs (6 atoms): 10 s each on 32 vCPUs (AMD EPYC).", "HSE06 relaxation, in the main cell, 15 runs: 6 to 15 s each on one H100.", "r²SCAN relaxation, in the large cell: 50 s on 32 vCPUs (AMD EPYC).", "r²SCAN relaxation, in the large cell, 3 runs: 5 to 9 s each on one H100."]}